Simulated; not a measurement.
{"formula": "KLiNpBr6", "space_group": "P-31c", "property": "refractive index and optical absorption", "method": {"name": "r²SCAN+rVV10 by independent particles, moved to HSE06's gap, without excitons, local fields, phonons or spin–orbit coupling", "program": "dft", "known_error": "We have no test on magnets, and in our tests on 54 other crystals with direct gaps over 1.2 eV, it missed the refractive index measured below the gap by 3% on average."}, "notes": ["In a magnet one shift for all transitions is crude, and those within an ion's own shell, which colour many such crystals, are missing. With Np, spin–orbit coupling could lower the edge by anything from almost nothing to about 1.2 eV, and no value from this spectrum is corrected for that. If p, d or f levels of Np form a band edge, spin–orbit coupling mixes them, which can brighten a weak or forbidden transition, though not one that parity forbids, and can shrink the spread between polarisations. r²SCAN+rVV10 misplaces the f levels of Np, so the transitions from or to them are unreliable.", "Spin–orbit coupling, which is left out, splits a partly filled f shell, and may change the gap and this spectrum markedly.", "The onsets share the error of HSE06's gap. We have no test on such magnets, and in our tests on four magnetic dioxides of actinides HSE06 missed the measured gap by 0.3 eV on average.", "The remaining notes are on the crystal's structure and ground state.", "A partly filled 5f shell has several states in r²SCAN, and a calculation can end in one that is up to 0.1 eV per atom above the lowest, with another gap and another ranking of the magnetic orders.", "The ground state's moments on neptunium are the spins alone, without the orbital moments that spin–orbit coupling brings. The real moments on neptunium, and their order, may be quite different, or they may vanish.", "r²SCAN puts the filled 5f levels of neptunium too high and the empty ones too low, so the real gap may be much wider than r²SCAN's, as it was by 1.5 to 2 eV in our tests of three dioxides.", "With spin–orbit coupling a gap in r²SCAN+rVV10 is usually too narrow, so it needn't be nearer the real one than the gap without.", "r²SCAN+rVV10 can choose the wrong magnetic order, or give one to a crystal that really has none."], "caution": "Some of these results are doubtful; see the notes after them.", "structure": {"cell": {"a": 7.083, "c": 13.866}, "sites": [["K", "2b", 0, 0, 0], ["Li", "2c", "1/3", "2/3", 0.25], ["Np", "2d", "2/3", "1/3", 0.25], ["Br", "12i", -0.0029, 0.3661, 0.6355]], "relaxed_in": "r²SCAN+rVV10", "starting_structure": "a calculated one from the Alexandria database"}, "values": {"refractive_index_at_long_wavelengths": 1.79, "electronic_permittivity": 3.22, "refractive_index_at_589_nm": 1.84, "refractive_index_at_589_nm_by_polarisation": {"across c": 1.85, "along c": 1.83}, "birefringence_at_long_wavelengths": 0.019, "birefringence_at_589_nm": 0.023, "abbe_number": 22, "onset_of_direct_absorption_at_1_per_μm_eV": 3.23, "onset_above_band_gap_eV": 0.05, "onset_of_direct_absorption_at_10_per_μm_eV": 3.82, "direct_absorption_at_589_nm_per_μm": 0, "efficiency_of_an_ideal_solar_cell_0.5_μm_thick_by_direct_absorption_percent": 1.1}, "ground_state": {"method": "r²SCAN+rVV10", "program": "dft", "energy_above_hull_meV_per_atom": 23, "magnetic_order": "antiferromagnetic", "kind_of_order_is_decided_in_this_method": false}, "notes_on_the_results": {"notes": ["Every transition is moved up by 1.44 eV, which makes the least direct gap 3.19 eV, as in HSE06. That is also its band gap, to within 0.02 eV.", "The transition across r²SCAN+rVV10's least direct gap is forbidden or nearly so: its Kane energy 2|p|²/m is under 0.01 eV. The first transition at that point whose mean Kane energy is 1 eV or more lies 2.89 eV higher.", "Some polarisation reaches 1 per μm at 3.21 eV, but from 3.33 to 3.76 eV none does, and only at 3.78 eV do they all. By axis, it is first reached at 3.22 eV across c and 3.26 eV along c. In between, the strongest absorption falls back to 0.00 per μm, at 3.66 eV.", "Up to 10 eV, the mean ε₂, smoothed by 0.1 eV, has 5 peaks, of which the lowest in energy and the most prominent are 1.1 at 3.9 eV, 4.7 at 6.2 eV, 3.3 at 7.8 eV and 5.2 at 9.8 eV.", "Sunlight (AM1.5G) offers 1.1 mA/cm² above the band gap of 3.18 eV, of which a film 500 nm thick on a mirror, with no reflection at its front, absorbs 0.4. With only the radiative loss of a perfect absorber with that gap, a film's efficiency would be 1.1%.", "The order of its spins splits polarisations that the given structure makes alike, so the spread of the onsets is unsure, and the birefringence may owe something to that order.", "A weaker band lies below the main absorption, and the onset at 1 per μm may be either's.", "The remaining notes are on the crystal's structure and ground state.", "The magnetic order is undecided, since the states that were compared may fill their orbitals differently.", "The ground state's band edges weren't searched for again with spin–orbit coupling, so its gap with that may be too wide."]}, "run_times": {"this_property": ["HSE06 single point with band energies, 2 runs (36 atoms, 9 k-points, bands at 9 k-points, spin-polarised): 2.6 to 3.9 h each on 32 vCPUs (Intel Xeon).", "PBEsol+U single point, with its SCF unconverged (36 atoms, 4 k-points, spin-polarised): 3.3 min on 4 vCPUs (Intel Xeon).", "PBEsol+U single point, 2 runs (36 atoms, 4 k-points, spin-polarised): 60 s to 9.1 min each on 4 vCPUs (Intel Xeon).", "PBEsol+U search for the lowest filling of the orbitals (36 atoms, 4 k-points, spin-polarised, light settings): 14 min on 4 vCPUs (Intel Xeon).", "r²SCAN+rVV10 single point with independent-particle optics, 2 runs (36 atoms, 40 k-points, spin-polarised): 12 min (1 k-point for the optics, 119 empty bands) and 82 min (254 empty bands, k·p interpolation between the k-points) on 32 vCPUs (Intel Xeon).", "Together these used 260 vCPU-hours."]}}